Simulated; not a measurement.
{"formula": "Cs3Mn3V4O16", "space_group": "P-1", "property": "effective masses", "method": {"name": "r²SCAN+U without spin–orbit coupling or phonons, as the bare bands' conductivity masses, averaged over each edge's carriers at 300 K", "program": "The DFT code and BoltzTraP2 26.3.1"}, "notes": ["A carrier's mass is the harmonic mean over directions.", "The distance to the next band is the least at one k-point, among the states within 0.1 eV of the edge.", "A density-of-states mass is that of one band with both spins which would hold as many carriers.", "The moments are held in their order, which a real crystal may have lost at 300 K. Another order, even of nearly the same energy, can halve or double a heavy mass.", "Values are capped at 50 mₑ. A heavier mass is only rough, and the interpolation's noise can make it far too light.", "These masses can depend strongly on the U, and with the same U two codes differed by a quarter in one of our tests. Real carriers in such a crystal may hop as small polarons, which are left out.", "Coordinates of k are in the reciprocal axes of the conventional cell.", "The remaining notes are on the crystal's structure and ground state.", "In our tests on oxides, the gap in r²SCAN with a U missed measured ones by 0.5 eV on average, and was about as often too wide as too narrow.", "r²SCAN+U can choose the wrong magnetic order, or give one to a crystal that really has none."], "caution": "Some of these results are doubtful; see the notes after them.", "structure": {"cell": {"a": 5.208, "b": 7.494, "c": 11.545, "alpha": 77.85, "beta": 89.85, "gamma": 82.47}, "sites": [["Cs", "1a", 0, 0, 0], ["Cs", "2i", 0.1223, 0.261, 0.4829], ["Mn", "1e", 0.5, 0.5, 0], ["Mn", "2i", 0.0095, 0.4399, 0.1314], ["V", "2i", 0.4708, 0.8669, 0.7676], ["V", "2i", 0.4747, 0.328, 0.7631], ["O", "2i", 0.1714, 0.4536, 0.746], ["O", "2i", 0.1958, 0.3876, 0.9922], ["O", "2i", 0.2132, 0.2359, 0.2332], ["O", "2i", 0.3041, 0.7292, 0.8705], ["O", "2i", 0.3408, 0.6049, 0.1304], ["O", "2i", 0.3453, 0.8942, 0.6347], ["O", "2i", 0.3839, 0.6389, 0.3634], ["O", "2i", 0.4533, 0.0858, 0.8115]], "relaxed_in": "r²SCAN+U (U = 1.7 eV on Mn and 1 eV on V)", "starting_structure": "a measured one from the Crystallography Open Database"}, "values": {"electron_mass_mₑ": 9.8, "electron_masses_by_direction_mₑ": {"at 2° from a": 3.8, "at 5° from b": 26, "normal to the ab plane": "over 50"}, "electron_density_of_states_mass_mₑ": 6.9, "effective_density_of_conduction_states_at_300_K_per_cm3": 4.5e+20, "conduction_bottom_at": "zone-boundary point k = (0.5, 0, 0)", "distance_to_the_next_conduction_band_of_its_spin_eV": 0.57, "distance_to_the_conduction_bottom_of_the_other_spin_eV": 1.23, "hole_mass_mₑ": 10, "hole_masses_by_direction_mₑ": {"along a": 3.5, "at 3° from the normal to the ac plane": "over 50", "at 3° from c": "over 50"}, "hole_density_of_states_mass_mₑ": 6.0, "effective_density_of_valence_states_at_300_K_per_cm3": 3.7e+20, "valence_top_at": "zone-boundary point k = (0.5, 0, −0.5)", "distance_to_the_next_valence_band_of_its_spin_eV": 0.34, "distance_to_the_valence_top_of_the_other_spin_eV": 1.49}, "ground_state": {"method": "r²SCAN+U", "program": "dft", "energy_above_hull_meV_per_atom": 0, "magnetic_order": "ferromagnetic", "kind_of_order_is_decided_in_this_method": false}, "notes_on_the_results": {"notes": ["The conduction band comes within 0.02 eV of its bottom at the zone-boundary point k = (0.5, 0, −0.5) too.", "Electrons, whose edge lies at the zone-boundary point k = (0.5, 0, 0): 3.75 mₑ at 2° from a, 26.2 at 5° from b and 3900 normal to the ab plane, with a harmonic mean of 9.84. Their band comes within 0.02 eV of that edge at the zone-boundary point k = (0.5, 0, −0.5), where the gap counts as direct. Their density-of-states mass, that of one band with both spins which would hold as many carriers as all their valleys do, is 6.86 mₑ. At the edge's own wavevector, the next band of its spin lies 0.65 eV higher. Among the states within 0.1 eV of the edge, that vertical distance falls to about 0.57 eV. The other spin's edge lies about 1.23 eV higher.", "Holes, whose edge lies at the zone-boundary point k = (0.5, 0, −0.5): 3.50 mₑ along a, 220 at 3° from the normal to the ac plane and 380 at 3° from c, with a harmonic mean of 10.2. Their density-of-states mass, that of one band with both spins which would hold as many carriers as all their valleys do, is 6.02 mₑ. At the edge's own wavevector, the next band of its spin lies 0.53 eV lower. Among the states within 0.1 eV of the edge, that vertical distance falls to about 0.34 eV. The other spin's edge lies about 1.49 eV lower.", "The gap of these bands, 1.06 eV, is well under HSE06's, 2.45, but HSE06 can overstate the gaps of such compounds, so either may be the nearer.", "The remaining notes are on the crystal's structure and ground state.", "The magnetic order is undecided, since the lowest states are too close to rank with confidence."], "on_the_method": {"known_error": "We have no test on magnets or on bands as narrow as its electrons' and holes', whose masses depend strongly on the functional and the U, and whose real carriers often hop as small polarons."}}, "run_times": {"this_property": ["r²SCAN+U single point with band energies, 5 runs (26 atoms, 112 k-points, spin-polarised): from 41 s (bands at 1 k-point) to 2.2 min (bands at 320 k-points) on 16 vCPUs (AMD EPYC), summing to 8.1 min.", "BoltzTraP2, band interpolation and Boltzmann transport (26 atoms, 4 bands, 325 irreducible k-points): 3 s on 4 vCPUs (AMD EPYC).", "Together these used 2.2 vCPU-hours."]}}